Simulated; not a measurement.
{"formula": "Ni5ZnSb", "space_group": "P4/mmm", "property": "Mössbauer parameters", "of": {"nucleus": "121Sb"}, "method": {"name": "r²SCAN", "program": "dft", "known_error": "In our tests its isomer shifts missed 16 measured ones by 0.5 mm/s on average, and its quadrupole couplings missed 83 measured ones of various elements, three of them Sb's, by 10% in the median."}, "notes": ["The parameters are for atoms at rest. Velocities are for the γ ray of 37.13 keV. The coupling is eQVzz, for the ground level's tabulated quadrupole moment Q of −543 mb (Stone, IAEA, INDC(NDS)-0833, 2021).", "The hyperfine field rests on the calculated magnetic order, leaves out its orbital and dipolar parts, and isn't given as a value. At Sb in Pd₂MnSb it was 15% too large (Phys. Rev. C 13, OSTI 7362589).", "The isomer shift is against InSb, from the density at the nucleus by a straight line that is fitted to the measured shifts of 16 sites. In our tests that line put InSb itself at +0.47 mm/s, and not at zero. How well it ranks similar crystals hasn't been tested.", "Spin–orbit coupling is left out, which can move the gradients at and beside Sb. In our tests it moved some heavy elements' by next to nothing, and Bi's in Bi₂Se₃ by over half.", "The gradients are those of the magnetic state, whose order, uneven filling of the orbitals or slight distortion can give a site a gradient or an asymmetry that the structure's symmetry forbids."], "caution": "The crystal's structure or ground state is in some doubt; see the notes after the results.", "values": {"sites": {"Sb": {"isomer_shift_mm_per_s": 1.91, "quadrupole_coupling_mm_per_s": 4.3, "Vzz_1e21_V_per_m2": -9.81, "asymmetry": 0, "Vzz_axis": "along c", "contact_hyperfine_field_T": null}}}, "structure": {"cell": {"a": 3.578, "c": 7.049}, "sites": [["Ni", "1a", 0, 0, 0], ["Ni", "4i", 0, 0.5, 0.2429], ["Zn", "1c", 0.5, 0.5, 0], ["Sb", "1b", 0, 0, 0.5]], "relaxed_in": "r²SCAN", "starting_structure": "a calculated one from the Alexandria database"}, "ground_state": {"method": "r²SCAN", "program": "dft", "energy_above_hull_meV_per_atom": 69, "magnetic_order": "antiferromagnetic", "kind_of_order_is_decided_in_this_method": false}, "notes_on_the_results": {"notes": ["At Sb the calculation gives a contact hyperfine field of zero.", "By Löwdin's projections, Sb's valence shell holds 1.65 s and 3.68 p electrons, of which the p orbital along the axis of Vzz holds 1.29 electrons, and the two across it 1.19 each on average. These counts move charge from anions to cations, so they compare only between sites with like neighbours, and to about 0.03 electron. In our tests an imbalance of under 0.2 electron followed the gradient poorly. In a few test crystals an s electron was worth about −19 mm/s of shift, and a p electron +1.", "The remaining notes are on the crystal's structure and ground state.", "The magnetic order is undecided, since the lowest states are too close to rank with confidence. DFT often gives a metal weak moments that the real one lacks, so this one's may not be real."]}, "run_times": {"this_property": ["r²SCAN single point with electric field gradients, 2 runs (14 atoms, spin-polarised): 22 s (484 k-points) and 42 s (972 k-points) on 16 vCPUs.", "r²SCAN single point (14 atoms, 484 k-points, spin-polarised): 32 s on 16 vCPUs (Intel Xeon).", "Together these used 26 vCPU-minutes."]}}